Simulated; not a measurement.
{"subject": "Segregation of B in place of Si to the (110) twin boundary of NiSi (MnP type)", "series": ["Guests in place of Si at the (110) twin boundary of NiSi (MnP type), in which the guest changes", "B in place of Si at the grain boundaries of NiSi (MnP type), in which the boundary changes"], "method": "Plane-wave PAW r²SCAN, at a cutoff of 480 eV, with no spin–orbit coupling, zero-point energy or entropy. The periodic cell has 144 sites and one guest for every 0.68 nm² of the boundary, 8.3 Å from its images. Its size is fixed, and its second boundary, whose atoms are held, is 12.5 Å away. The learned potential PET-MAD proposed forms at the boundary from 42 starts. r²SCAN relaxed 6 of those forms, mostly the likeliest to be lowest. The perfect crystal, in a cell of 96 sites, was searched likewise. Throughout, the perfect crystal included, the guest replaces one Si atom. It may prefer another sort of site, which isn't compared here. A guest beside a vacancy wasn't tried, and a large one may lie lower there. Relaxations ran to 0.015 eV/Å, looser than the program's default, on 6 k-points with a Gaussian smearing of 0.25 eV. Each energy is a single point on 36 k-points, at a smearing of 0.15 eV, with a search for lower electronic states, extrapolated to no smearing. In those the program solves a few k-points and interpolates to the rest, which isn't its default, and the search's trials take a coarser mesh. The other cells' meshes are about as dense. The other methods are such single points on r²SCAN's lowest structures, scaled to their own volume of NiSi: PBEsol (360 eV, lengths × 0.9978) and RPBE (360 eV, lengths × 1.0162). Neighbours are an element's atoms up to 1.25 times as far as its nearest. A segregation energy is a form's energy less that of the guest's lowest form in the perfect crystal, so a negative one means that the boundary binds it. Whether the guest would dissolve or precipitate isn't tested.", "known_errors": "In our tests on 6 cases in conducting compounds, twice the area moved the lowest segregation energy by 0.03 eV on average (3% of the mean size, and at most 0.05 eV), and the change in the work of separation by 0.02 eV on average (2% of the mean size, and at most 0.03 eV). Harder searches on other potentials found a form over 0.05 eV lower, in the bulk or at the boundary, in 1 of 20 random cases, and on the faces in 1 of 20. The wider cells were of NiAl, RuAl and TiN, the searches were in those, ZrN and TaN, and neither had a silicide or an antisite.", "lab_check": "Too few measurements could be compared to pass or fail our segregation energies in conducting compounds. Against the only one, a loosely measured free energy in NiAl, r²SCAN bound the guest too strongly, by 438% of the measured size.", "clean_boundary": {"method": "r²SCAN", "crystal": "MnP type", "disorientation_deg": 66.63, "energy_J_m2": 0.647, "excess_volume_A": -0.05, "work_of_separation_J_m2": 3.24, "roomiest_hole_radius_A": 1.94, "roomiest_hole_radius_in_the_bulk_A": 1.93, "repeat_in_coincidence_cells": 1, "found_by": "A search of 999 trials on interatomic potentials, ranked by the learned PET-MAD, varied the grains' slide, the boundary's number of atoms and its repeat, at the crystal's composition. r²SCAN relaxed the lowest candidates, and this is the lowest of those that ended soundly, or the simplest that ties with it."}, "in_the_perfect_crystal": [{"form": "in place of Si", "r²SCAN": {"site_without_the_guest": {"neighbours": "6 Ni at a mean 2.34 Å and 4 Si at a mean 2.91 Å", "Voronoi_volume_A3": 12.3}, "guest_to_neighbours_A": {"Ni": [2.07, 2.17, 2.17, 2.25, 2.32, 2.32], "Si": [2.57, 2.57]}, "guest_Voronoi_volume_A3": 10.8, "largest_move_of_the_host_A": 0.22, "guest_Bader_charge_e": -0.17}}], "at_the_boundary": [{"form": "in place of Si, 1.0 Å from the plane", "such_places_per_nm2": 5.88, "r²SCAN": {"site_without_the_guest": {"neighbours": "5 Ni at a mean 2.30 Å and 3 Si at a mean 2.55 Å", "Voronoi_volume_A3": 12.1}, "guest_to_neighbours_A": {"Ni": [2.17, 2.18, 2.18, 2.22, 2.22], "Si": [2.35, 2.39, 2.54]}, "guest_Voronoi_volume_A3": 10.6, "largest_move_of_the_host_A": 0.21, "guest_Bader_charge_e": -0.27, "segregation_energy_eV": -0.39}}, {"form": "in place of Si, 1.9 Å from the plane", "such_places_per_nm2": 5.88, "r²SCAN": {"site_without_the_guest": {"neighbours": "6 Ni at a mean 2.33 Å and 3 Si at a mean 2.80 Å", "Voronoi_volume_A3": 12.0}, "guest_to_neighbours_A": {"Ni": [2.09, 2.15, 2.19, 2.22, 2.26, 2.32], "Si": [2.42, 2.5]}, "guest_Voronoi_volume_A3": 10.3, "largest_move_of_the_host_A": 0.25, "guest_Bader_charge_e": -0.24, "segregation_energy_eV": -0.21}}, {"form": "in place of Si, 3.3 Å from the plane", "such_places_per_nm2": 5.88, "r²SCAN": {"site_without_the_guest": {"neighbours": "6 Ni at a mean 2.34 Å and 4 Si at a mean 2.88 Å", "Voronoi_volume_A3": 12.2}, "guest_to_neighbours_A": {"Ni": [2.1, 2.2, 2.21, 2.25, 2.26, 2.29], "Si": [2.37, 2.59]}, "guest_Voronoi_volume_A3": 10.6, "largest_move_of_the_host_A": 0.23, "guest_Bader_charge_e": -0.21, "segregation_energy_eV": -0.04}}, {"form": "in place of Si, 0.4 Å from the plane (the tightest site)", "such_places_per_nm2": 5.88, "r²SCAN": {"site_without_the_guest": {"neighbours": "7 Ni at a mean 2.44 Å and 3 Si at a mean 2.59 Å", "Voronoi_volume_A3": 11.8}, "guest_off_that_site_A": 0.31, "guest_to_neighbours_A": {"Ni": [2.03, 2.14, 2.19, 2.25, 2.26], "Si": [2.37, 2.59, 2.84]}, "guest_Voronoi_volume_A3": 10.4, "largest_move_of_the_host_A": 0.34, "guest_Bader_charge_e": -0.21, "segregation_energy_eV": -0.01}}, {"form": "in place of Si, 2.2 Å from the plane (the roomiest site)", "such_places_per_nm2": 5.88, "r²SCAN": {"site_without_the_guest": {"neighbours": "6 Ni at a mean 2.36 Å and 4 Si at a mean 2.88 Å", "Voronoi_volume_A3": 12.5}, "guest_to_neighbours_A": {"Ni": [2.12, 2.23, 2.24, 2.25, 2.32, 2.44], "Si": [2.37, 2.53]}, "guest_Voronoi_volume_A3": 11.1, "largest_move_of_the_host_A": 0.17, "guest_Bader_charge_e": -0.25, "segregation_energy_eV": 0.16}}], "lowest_form": {"segregation_energy_eV": {"r²SCAN": -0.39, "PBEsol": -0.4, "RPBE": -0.33}, "agreement": "The methods agree on the sign. In r²SCAN, PBEsol and RPBE the boundary binds the guest. They span 0.07 eV, or 18% of the largest."}, "cohesion": {"method": "The cell is parted at a cut whose work is within 3% of the least that was found for the clean boundary, by 13 Å of vacuum, with a dipole correction, and relaxed. The change in the work of separation is the guest's energy on the faces less that in its lowest form at the boundary (Rice and Wang's measure), so a positive one strengthens it and a negative one embrittles it. This is ideal brittle parting, with no plasticity, and it matters only as far as the guest gathers there. r²SCAN relaxed 6 of the potential's forms on the faces.", "lab_check": "Too few measurements could be compared to pass or fail our changes to cohesion in conducting compounds. r²SCAN had the right sign for 0 of 2 guests that mechanical tests find to strengthen NiAl's boundaries, or for 2 of 2 with the guest left where the cut finds it. No other compound was checked.", "doubts": ["Some of these results are doubtful; see the notes after them."], "with_the_guest_in_its_lowest_form_on_or_just_under_either_face": {"form": "in place of Si, 2.3 Å beneath the outermost plane of a face that ends in Ni and Si", "r²SCAN": {"site_without_the_guest": {"neighbours": "6 Ni at a mean 2.30 Å and 2 Si at a mean 2.52 Å", "Voronoi_volume_A3": 11.5}, "guest_to_neighbours_A": {"Ni": [1.99, 2.07, 2.18, 2.18, 2.18, 2.49], "Si": [2.3, 2.33]}, "guest_Voronoi_volume_A3": 9.5, "largest_move_of_the_host_A": 0.43, "guest_Bader_charge_e": -0.25, "change_in_work_function_eV": 0.01, "segregation_energy_eV": -0.67}, "change_in_work_of_separation_eV_per_guest": {"r²SCAN": -0.28, "PBEsol": -0.28, "RPBE": -0.3}, "at_this_coverage": {"r²SCAN": {"J_m2": -0.07, "percent_of_the_clean_work": -2.0}}, "agreement": "The methods agree on the sign. In r²SCAN, PBEsol and RPBE it lowers the work of separation of the boundary. They span 0.02 eV, or 7% of the largest."}, "with_the_guest_left_where_that_cut_finds_it": {"form": "in place of Si, 1.0 Å beneath the outermost plane of a face that ends in Ni and Si, though open to the vacuum", "r²SCAN": {"site_without_the_guest": {"neighbours": "3 Ni at a mean 2.29 Å and 3 Si at a mean 2.67 Å"}, "guest_off_that_site_A": 1.06, "guest_to_neighbours_A": {"Ni": [1.99, 2.03, 2.37, 2.38, 2.39], "Si": [2.08, 2.13, 2.16]}, "largest_move_of_the_host_A": 0.19, "guest_Bader_charge_e": -0.76, "change_in_work_function_eV": -0.04, "segregation_energy_eV": -0.65}, "change_in_work_of_separation_eV_per_guest": {"r²SCAN": -0.26, "PBEsol": -0.19, "RPBE": -0.32}, "at_this_coverage": {"r²SCAN": {"J_m2": -0.06, "percent_of_the_clean_work": -1.9}}, "agreement": "The methods agree on the sign. In r²SCAN, PBEsol and RPBE it lowers the work of this parting, which isn't the easiest. They span 0.13 eV, or 41% of the largest."}, "notes_on_the_results": {"doubts": ["So its faces are metastable, and the value of a guest that disturbs them is unsure by up to about 0.3 eV."]}}, "structure": {"about": "The lowest form at the boundary, relaxed in r²SCAN, in Å, from the guest outwards. The boundary is normal to z.", "cell": [[5.569, 6.108, 0.0], [-5.569, 6.108, 0.0], [0.0, 0.0, 25.082]], "atoms": "B 0.00 0.00 0.00; Ni -1.35 1.41 0.95; Ni -2.04 -0.70 -0.29; Ni 1.37 0.06 -1.69; Ni 1.34 -1.52 0.91; Ni 0.73 2.08 -0.31; Si 1.88 0.64 1.27; Si -0.78 -0.60 -2.17; Si -0.74 -2.37 0.57; Si 0.17 1.81 -2.62; Si -2.64 1.53 -0.94; Ni -2.05 -0.86 2.31; Si 1.99 -2.22 -1.25; Si 0.13 -1.48 2.88; Ni 0.67 2.37 2.31; Si 2.92 1.55 -0.93; Si -0.83 0.90 3.22; Ni 3.48 -0.74 -0.33; Ni -1.37 -2.85 -1.73; Si -0.72 3.65 0.55; Ni 0.72 -2.03 -3.17; Si -3.51 0.66 1.40; Ni -2.04 1.08 -3.15; Ni -1.35 3.23 -1.75; Ni 1.40 0.23 3.70; Ni 0.75 -3.93 -0.30; Ni 3.48 -0.82 2.27; Ni 0.69 -3.75 2.31; Si 1.97 -0.32 -4.03; Ni 4.15 1.49 0.99; Si -2.73 3.09 1.90; Si -2.74 -3.05 1.95; Si 1.97 3.92 -1.21; Ni -4.17 0.10 -1.84; Ni -1.37 -1.06 -4.50; Ni 3.51 1.08 -3.14; Ni 1.38 4.55 1.01; Si 0.14 -4.27 -2.62; Ni -1.39 -2.91 3.84; Ni 1.41 1.93 -4.58; Ni -1.40 3.20 3.83; Ni 0.73 4.06 -3.18; Si -0.79 1.21 -5.06; Si 1.96 2.45 4.25; Si -2.66 -2.77 -3.64; Si 4.77 -0.64 -2.26; Si -3.57 -0.33 -4.07; Si 2.91 -2.77 -3.65; Si -2.66 -1.19 4.62; Si 0.09 4.63 2.91; Ni 0.72 -1.94 5.13; Si -5.54 0.00 0.05; Si 2.91 -1.17 4.61; Ni -4.17 0.22 3.71; Si 0.12 0.32 5.63; Ni -2.07 1.05 5.18; Si 4.73 0.90 3.21; Si 1.97 -3.66 4.24; Si 0.14 -2.45 -5.45; Ni 0.73 -0.18 -5.98; Ni 4.19 -1.06 -4.52; Ni 3.50 1.05 5.18; Ni 1.40 -4.18 -4.58; Si 0.15 3.66 -5.45; Ni 0.71 4.17 5.15; Si -0.80 2.75 6.07; Ni -1.39 -1.10 6.56; Ni -2.05 2.94 -5.94; Ni 1.40 2.02 6.52; Si -0.79 -3.35 6.07; Si -2.63 -0.91 -6.43; Ni -2.05 -3.17 -5.95; Si -0.80 -4.90 -5.06; Si 2.93 -0.91 -6.43; Si 2.01 1.52 -6.88; Ni -1.37 0.80 -7.33; Si 1.98 -1.81 7.05; Ni -4.84 -0.18 -5.99; Ni 1.40 -4.09 6.51; Ni 1.41 -2.32 -7.37; Ni 4.18 -1.10 6.56; Si -3.56 1.52 -6.88; Si -2.65 0.62 7.45; Ni 0.72 -0.09 7.94; Si 2.92 0.62 7.45; Si 0.12 -5.79 5.63; Si -3.58 -1.82 7.06; Si 0.17 -0.60 -8.26; Ni 1.41 3.79 -7.37; Ni 4.19 0.80 -7.33; Si -0.79 3.03 -7.90; Si -0.79 -3.08 -7.90; Si 0.13 2.16 8.44; Ni -2.06 2.90 7.99; Ni -2.06 -3.21 7.99; Ni 0.72 1.63 -8.80; Ni -2.04 -1.34 -8.67; Si -0.78 -1.51 8.87; Ni -4.84 -0.10 7.94; Si 0.14 -3.95 8.43; Ni 3.52 -1.34 -8.67; Ni -1.38 0.75 9.37; Ni 1.41 -2.23 9.33; Si -2.61 0.95 -9.30; Si 2.96 0.95 -9.30; Ni 0.72 -4.48 -8.80; Si 0.16 5.51 -8.26; Si -0.78 4.60 8.87; Si 1.99 -0.01 9.89; Ni 1.41 3.87 9.33; Si 2.01 -2.76 -9.61; Ni 4.19 0.74 9.36; Ni 1.45 -0.50 -10.21; Si 2.01 3.35 -9.61; Si -3.58 -0.01 9.89; Si -0.70 -1.22 -10.57; Ni -1.39 2.71 -10.24; Ni 0.73 1.72 10.67; Si -2.63 2.47 10.26; Ni -1.39 -3.40 -10.24; Si 2.94 2.46 10.26; Ni -4.12 -0.50 -10.21; Ni -2.07 -1.42 10.80; Si 0.10 1.19 -11.13; Ni 3.50 -1.41 10.80; Si 0.17 -2.10 11.29; Ni 0.73 -4.39 10.67; Si -0.77 0.29 11.61; Si -0.70 4.89 -10.57; Ni -2.03 0.35 -11.55; Ni 0.75 -2.70 -11.54; Si 0.17 4.01 11.29; Ni 0.75 3.41 -11.54; Ni 3.54 0.35 -11.55; Si 0.10 -4.92 -11.13; Ni 1.39 -0.35 12.23; Si -2.68 -1.87 -11.95; Si 2.89 -1.87 -11.95; Ni -1.33 2.55 12.20; Si 4.80 0.29 11.61; Ni -1.33 -3.56 12.20; Si 2.09 1.83 -12.52; Ni -4.18 -0.35 12.23; Si -3.48 1.83 -12.52"}, "run_times": ["relaxations with the learned potential PET-MAD, which propose the guest's sites, 3 runs (96 to 144 atoms): 149 to 194 s each on 16 vCPUs (AMD EPYC, Intel Xeon).", "r²SCAN relaxation, 21 runs (96 to 144 atoms): 98 to 718 s each on 8 vCPUs (AMD EPYC).", "r²SCAN single point, with a search for lower electronic states, in the DFT code, 2 runs (96 atoms): 328 to 336 s each on 8 vCPUs (AMD EPYC).", "PBEsol stresses of the perfect crystal, for its lattice, in the DFT code (8 atoms): 54 s on 16 vCPUs (AMD EPYC).", "PBEsol single point, with a search for lower electronic states, in the DFT code, 2 runs (96 atoms): 165 to 205 s each on 8 vCPUs (AMD EPYC).", "RPBE stresses of the perfect crystal, for its lattice, in the DFT code (8 atoms): 49 s on 16 vCPUs (AMD EPYC).", "RPBE single point, with a search for lower electronic states, in the DFT code, 2 runs (96 atoms): 156 to 204 s each on 8 vCPUs (AMD EPYC).", "r²SCAN single point, with a search for lower electronic states, in the DFT code, 6 runs (144 atoms): 32 to 62 s each on one H200.", "r²SCAN single point, with a search for lower electronic states, in the DFT code, 3 runs (144 atoms): 617 to 649 s each on 16 vCPUs (AMD EPYC).", "PBEsol single point, with a search for lower electronic states, in the DFT code, 4 runs (144 atoms): 18 to 32 s each on one H200.", "PBEsol single point, with a search for lower electronic states, in the DFT code (144 atoms): 23 s on one H100.", "RPBE single point, with a search for lower electronic states, in the DFT code, 4 runs (144 atoms): 19 to 26 s each on one H200.", "RPBE single point, with a search for lower electronic states, in the DFT code (144 atoms): 23 s on one H100."]}